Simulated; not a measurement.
{"formula": "Zr3Cu4Si4", "space_group": "Immm", "property": "vacancy", "of": {"defect": "Cu vacancy", "charge": 0}, "method": {"name": "r²SCAN supercell, relaxed in a fixed cell", "program": "dft", "known_error": "In 25 pure metals the vacancy's energy was 0.3 eV from the measured one on average and up to 1.1 eV off; no alloy or metallic compound was checked, and of magnetic compounds only two oxides, whose O vacancies were 0.3 and 0.9 eV too high."}, "notes": ["It is in a supercell of 55 atoms that repeats every 9.4 Å.", "In the compound the chemical potential of Cu is at most its element's, and wherever it is lower, the vacancy costs less by as much."], "structure": {"cell": {"a": 3.929, "b": 6.366, "c": 13.064}, "sites": [["Zr", "2a", 0, 0, 0], ["Zr", "4j", 0.5, 0, 0.3747], ["Cu", "8l", 0, 0.3082, 0.3305], ["Si", "4h", 0, 0.1907, 0.5], ["Si", "4i", 0, 0, 0.2155]], "relaxed_in": "r²SCAN", "starting_structure": "a calculated one from the Materials Project"}, "values": {"formation_energy_with_its_atom_put_in_its_element_eV": 0.82, "the_same_with_no_atom_moved_eV": 1.02, "element_as": "fcc Cu (space group Fm-3m)", "change_of_net_moment_muB": 0.0}, "ground_state": {"method": "r²SCAN", "program": "dft", "energy_above_hull_meV_per_atom": 0, "magnetic_order": "none"}, "notes_on_the_results": {"notes": ["Relaxing moves the nearest atoms: 4 Si by 0.06 Å inwards on average; 1 Cu by 0.11 Å inwards.", "A learned potential (PET-OMat) gave DFT its first guess, and found no other low minimum by pushing the atoms around this vacancy."]}, "run_times": {"this_property": ["The learned potential PET-OMat, relaxations of a supercell with a vacancy (54 atoms, 1 defect position): 34 s on 16 vCPUs (AMD EPYC).", "r²SCAN relaxation in a fixed cell, 2 runs (18 k-points, 4 steps): 43 s (55 atoms) and 47 s (54 atoms) on 16 vCPUs (AMD EPYC).", "r²SCAN single point, 5 runs: from 28 s (11 atoms, 900 k-points) to 3.9 min (54 atoms, 180 k-points) on 16 vCPUs (AMD EPYC), summing to 6.8 min.", "r²SCAN single point (11 atoms, 90 k-points): 12 s on 4 vCPUs (AMD EPYC).", "Together these used 2.4 vCPU-hours.", "Its runs, timed or not, include those on the perfect crystal, but not any shared ones behind its element's energy."]}}